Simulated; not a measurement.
{"formula": "Y2FeIrGa4", "space_group": "Amm2", "property": "electric field gradients and quadrupole couplings", "method": {"name": "r²SCAN", "program": "dft", "known_error": "These runs use the DFT code's usual PAW data, as the ground state did."}, "notes": ["The gradients are for atoms at rest. Vzz is the tensor's principal value of largest size. A coupling is the size of eQVzz/h, for the isotope's tabulated quadrupole moment Q (Stone, IAEA, INDC(NDS)-0833, 2021). A site's number counts its element's sites in the structure's order.", "Spin–orbit coupling is left out, which can move the gradients at and beside Ir. In our tests it moved some heavy elements' by next to nothing, and Bi's in Bi₂Se₃ by over half.", "At Y1, Y2, Fe, Ga1 and Ga2, a coarser mesh of k-points may change the gradient by up to a quarter, or by 0.04 × 10²¹ V/m² where it is small.", "The gradients are those of the magnetic state, whose order, uneven filling of the orbitals or slight distortion can give a site a gradient or an asymmetry that the structure's symmetry forbids. Where it makes a site's atoms differ, the largest is given. An NQR line leaves out the hyperfine field of that order, which would split it.", "The remaining notes are on the crystal's structure and ground state.", "r²SCAN puts the magnetic metals Cr, Fe and Co too low in energy beside many of their compounds, so one that has been made can seem unstable, most of all where that element is among its competing phases.", "r²SCAN can give a metal moments that are too large, or that the real one lacks, and can choose the wrong order."], "values": {"sites": {"Y1": {"Vzz_1e21_V_per_m2": 2.99, "asymmetry": 0.14}, "Y2": {"Vzz_1e21_V_per_m2": -7.07, "asymmetry": 0.47}, "Fe": {"Vzz_1e21_V_per_m2": 5.67, "asymmetry": 0.26}, "Ir": {"Vzz_1e21_V_per_m2": 13.6, "asymmetry": 0.63, "Vzz_axis": "along a", "isotope": "191Ir", "quadrupole_coupling_size_MHz": 269, "highest_NQR_line_MHz": 143}, "Ga1": {"Vzz_1e21_V_per_m2": 5.09, "asymmetry": 0.16, "isotope": "69Ga", "quadrupole_coupling_size_MHz": 21.0, "highest_NQR_line_MHz": 10.6}, "Ga2": {"Vzz_1e21_V_per_m2": 6.89, "asymmetry": 0.18, "isotope": "69Ga", "quadrupole_coupling_size_MHz": 28.5, "highest_NQR_line_MHz": 14.3}}}, "structure": {"cell": {"a": 6.619, "b": 4.238, "c": 10.286}, "sites": [["Y", "2a", 0, 0, 0], ["Y", "2b", 0.5, 0, 0.1605], ["Fe", "2a", 0, 0, 0.2871], ["Ir", "2b", 0.5, 0, 0.876], ["Ga", "4c", 0.1919, 0, 0.7154], ["Ga", "4c", 0.3025, 0, 0.4455]], "relaxed_in": "r²SCAN", "starting_structure": "a calculated one from the Open Quantum Materials Database"}, "ground_state": {"method": "r²SCAN", "program": "dft", "energy_above_hull_meV_per_atom": 94, "magnetic_order": "antiferromagnetic"}, "notes_on_the_results": {"notes": ["By Löwdin's projections in the DFT code, Ir's d orbitals hold 8.10 electrons, and dxy + dx²−y² − (dxz + dyz)/2 − dz² is +0.08, with z along the axis of Vzz. These counts move charge from anions to cations, so they compare only between sites with like neighbours, and to about 0.03 electron. A positive imbalance makes Vzz more positive, but uneven p orbitals, which aren't counted, often outweigh it.", "The gradient at Ir is less sure than the known error says."]}, "run_times": {"this_property": ["r²SCAN single point with electric field gradients (16 atoms, 768 k-points, spin-polarised): 3.6 min on 16 vCPUs (Intel Xeon).", "r²SCAN single point with electric field gradients on a coarser k-mesh as a check (16 atoms, 324 k-points, spin-polarised): 2.2 min on 16 vCPUs (Intel Xeon).", "r²SCAN single point (16 atoms, 300 k-points, spin-polarised): 97 s on 16 vCPUs (AMD EPYC).", "Together these used 2.0 vCPU-hours."]}}